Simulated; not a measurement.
{"material": "Pt₂Te₃ on c-BN(110)", "family": "contacts to nitride semiconductors", "design": {"semiconductor": "c-BN", "face": "(110)", "contact": "Pt2Te3"}, "name": "Pt₂Te₃ on c-BN(110)", "semiconductor": "c-BN", "semiconductor_face": "(110)", "contact": "Pt2Te3", "contact_structure": "relaxed from COD 8104023", "contact_space_group": "R-3m", "spin": "none, so any magnetic order is left out", "terminating_element": null, "segregated_element": null, "method": "Periodic cells of alternating semiconductor and contact, each with two interfaces and its own orientation of the contact, which takes the strain. The learned potential PET-MAD chose each cell's endings and arrangement. Our DFT code then relaxed all but the semiconductor's middle in r²SCAN (PAW, 480 eV). A barrier joins r²SCAN's Fermi level to the bulk's HSE06 band edges through the electrostatic potential in that middle, with spin–orbit coupling in the valence edge. It and the interface energy are means of the cell's two interfaces. The interface energy is against the bulk semiconductor and the strained contact, whose strain energy is the learned potential's, at the chemical potentials given, which are in the middle of any range that is left free, and against the pure element for any added atoms. That with no reservoir has each cell at the potentials that favour it least, of those that the two crystals allow. A relaxation has settled once its forces are under 0.12 eV/Å and the next step promises under 0.03 eV, or once they are under 0.35 eV/Å and two steps have gained under 0.03 eV.", "check_against_measurements": {"summary": "This method failed its comparison with measurements on such contacts. Against published electron barriers of 13 contacts on GaN and AlN, it was 1.16 eV off (root mean square), though studies of n-type and p-type layers differ by more than that among themselves. Within one study, the difference between two contacts was 1.00 eV off, which is worse than the 0.42 eV of predicting none. AlGaN₂, BN, most compounds and interface energies are unchecked. That comparison came before the search was made to favour stoichiometric faces, and a rerun of most of its cases was still worse than predicting none. The calculated gaps of GaN and AlN are 3.15 and 5.61 eV, against a measured 3.43 (Liu et al., MRS Proceedings) and 6.02 (Physical Review B 82, 075208, 2010). So these values are this method's, and aren't known to be a real contact's.", "properties": {}}, "notes": ["with one cell, the barrier is that of the arrangement found, and another search could give a different one", "every interface is clean and at 0 K; the search lets the outer 3 to 4 Å of each crystal mix, which for a reactive metal can take up most or all of the contact, as that may be only 11 Å thick", "the search is short and can miss the lowest arrangement, and the barriers have no image lowering or band bending", "the k-mesh is shifted to leave out the zone's centre, so states at a band's very edge aren't sampled; a negative barrier means that the Fermi level lies in the band, and its size is rough", "VASP supplied the band edges' small steps from the k-mesh to the true extrema, and the spin–orbit shift", "in choosing the cells, any more or less N than a stoichiometric face has was priced at whichever end of the semiconductor's range of chemical potentials favours it least"], "electron_barrier_eV": 2.54, "hole_barrier_eV": 3.24, "hse06_band_gap_eV": 5.78, "interface_energy_J_per_m2": 3.0, "interface_energy_with_no_reservoir_J_per_m2": 3.0, "values_are": "means over the cells", "cells_without_a_result": 0, "barrier_standard_error_eV": 0.27, "barrier_standard_error_is": "from the 0.27 eV by which such a contact's cells usually scatter", "chemical_potentials_against_the_elements_eV": {"B": -1.32, "N": -1.32, "Pt": -0.53, "Te": -0.35}, "cells": [{"contact_face": "(0001)", "contact_strains_percent": [3.8, -4.7], "area_angstrom2": 55.4, "formula": "B90N90Pt16Te24", "electron_barrier_eV": 2.54, "hole_barrier_eV": 3.24, "interface_energy_J_per_m2": 3.0, "k_mesh": [4, 4, 1], "largest_force_eV_per_angstrom": 0.117, "relaxation_settled": true, "thickest_mixed_layer_angstrom": 0.0, "contact_atoms": 40, "contact_atoms_over_3.6_angstrom_from_the_semiconductors": 34, "structure_from_the_learned_potential": {"lattice_angstrom": [[0.0, 7.227, 0.0], [-7.665, 0.0, 0.0], [1.87, -0.66, 39.078]], "species": ["Te", "Te", "Te", "Te", "Pt", "Pt", "Pt", "Pt", "Te", "Te", "Te", "Te", "N", "N", "N", "N", "N", "N", "B", "B", "B", "B", "B", "B", "B", "B", "B", "B", "B", "B", "N", "N", "N", "N", "N", "N", "N", "N", "N", "N", "N", "N", "B", "B", "B", "B", "B", "B", "B", "B", "B", "N", "B", "N", "B", "N", "N", "B", "N", "N", "B", "N", "B", "B", "B", "N", "B", "B", "N", "N", "N", "N", "N", "N", "N", "N", "N", "N", "B", "B", "B", "B", "B", "B", "N", "N", "N", "N", "N", "N", "B", "B", "B", "B", "B", "B", "N", "N", "N", "N", "N", "N", "B", "B", "B", "B", "B", "B", "N", "N", "N", "N", "N", "N", "B", "B", "B", "B", "B", "B", "N", "N", "N", "N", "N", "N", "B", "B", "B", "B", "B", "B", "N", "N", "N", "N", "N", "N", "B", "B", "B", "B", "B", "B", "N", "B", "N", "B", "N", "B", "N", "N", "B", "N", "B", "B", "B", "B", "B", "B", "B", "B", "N", "N", "N", "N", "N", "N", "N", "N", "N", "N", "N", "N", "B", "B", "B", "B", "B", "B", "B", "B", "B", "B", "B", "B", "N", "N", "N", "N", "N", "N", "Te", "Te", "Te", "Te", "Pt", "Pt", "Pt", "Pt", "Te", "Te", "Te", "Te", "Te", "Te", "Te", "Te", "Pt", "Pt", "Pt", "Pt", "Pt", "Pt", "Pt", "Pt", "Te", "Te", "Te", "Te"], "cartesian_positions_angstrom": [[-5.397, 7.021, -15.303], [-7.329, 3.408, -15.303], [-1.581, 7.032, -15.288], [-3.479, 3.418, -15.289], [-5.403, 2.136, -13.923], [-7.319, 5.749, -13.922], [-3.488, 5.751, -13.892], [-1.569, 2.138, -13.892], [-5.421, 4.461, -12.502], [-7.3, 0.848, -12.502], [-1.556, 4.476, -12.482], [-3.501, 0.862, -12.483], [-5.112, 6.263, -9.568], [-7.666, 6.247, -9.572], [-5.111, 2.64, -9.578], [-2.559, 6.256, -9.569], [-2.557, 2.642, -9.576], [-7.666, 2.648, -9.573], [-1.281, 5.588, -9.354], [-6.387, 5.594, -9.346], [-6.389, 1.983, -9.351], [-3.835, 1.974, -9.359], [-3.836, 5.601, -9.34], [-1.279, 1.988, -9.348], [-5.113, -0.001, -8.326], [-7.668, -0.011, -8.332], [-7.664, 3.608, -8.328], [-2.556, -0.004, -8.326], [-5.109, 3.604, -8.336], [-2.556, 3.606, -8.333], [-1.277, 0.873, -8.337], [-1.278, 4.483, -8.328], [-3.833, 4.483, -8.332], [-6.394, 0.871, -8.333], [-6.386, 4.483, -8.328], [-3.834, 0.874, -8.327], [-2.554, 6.319, -7.017], [0.003, 2.704, -7.019], [-7.659, 6.313, -7.022], [-5.106, 6.319, -7.018], [-5.108, 2.706, -7.024], [-2.553, 2.7, -7.027], [-1.275, 5.419, -6.997], [-6.383, 1.804, -6.999], [-6.38, 5.417, -6.995], [-3.829, 5.418, -6.997], [-3.832, 1.806, -6.996], [-1.274, 1.804, -6.998], [-5.106, 3.609, -5.742], [-7.663, -0.007, -5.74], [-2.548, -0.002, -5.737], [-6.389, 0.899, -5.748], [-5.106, 0.001, -5.74], [-1.28, 4.511, -5.748], [-7.664, 3.611, -5.74], [-3.827, 0.9, -5.747], [-3.832, 4.515, -5.745], [-2.557, 3.607, -5.747], [-6.385, 4.509, -5.749], [-1.273, 0.902, -5.745], [-3.831, 1.808, -4.462], [-5.109, 2.711, -4.47], [-3.834, 5.424, -4.461], [-6.385, 1.808, -4.463], [-1.278, 5.421, -4.463], [-5.114, 6.324, -4.472], [-1.276, 1.809, -4.46], [-6.387, 5.418, -4.464], [-2.556, 6.323, -4.469], [-0.0, 6.32, -4.468], [-7.664, 2.71, -4.47], [-2.555, 2.711, -4.472], [-1.278, 4.517, -3.194], [-1.278, 0.903, -3.194], [-6.387, 4.517, -3.194], [-6.387, 0.903, -3.194], [-3.832, 4.517, -3.194], [-3.832, 0.903, -3.194], [0.0, 0.0, -3.194], [0.0, 3.613, -3.194], [-5.11, 0.0, -3.194], [-5.11, 3.613, -3.194], [-2.555, 0.0, -3.194], [-2.555, 3.613, -3.194], [0.0, 6.323, -1.916], [0.0, 2.71, -1.916], [-5.11, 6.323, -1.916], [-5.11, 2.71, -1.916], [-2.555, 6.323, -1.916], [-2.555, 2.71, -1.916], [-6.387, 1.807, -1.916], [-6.387, 5.42, -1.916], [-3.832, 1.807, -1.916], [-3.832, 5.42, -1.916], [-1.278, 1.807, -1.916], [-1.278, 5.42, -1.916], [-6.387, 0.903, -0.639], [-6.387, 4.517, -0.639], [-3.832, 0.903, -0.639], [-3.832, 4.517, -0.639], [-1.278, 0.903, -0.639], [-1.278, 4.517, -0.639], [-5.11, 3.613, -0.639], [-5.11, 7.227, -0.639], [-2.555, 3.613, -0.639], [-2.555, 7.227, -0.639], [0.0, 3.613, -0.639], [0.0, 7.227, -0.639], [-5.11, 2.71, 0.639], [-5.11, 6.323, 0.639], [-2.555, 2.71, 0.639], [-2.555, 6.323, 0.639], [-7.665, 2.71, 0.639], [-7.665, 6.323, 0.639], [-3.832, 5.42, 0.639], [-3.832, 1.807, 0.639], [-1.278, 5.42, 0.639], [-1.278, 1.807, 0.639], [-6.387, 5.42, 0.639], [-6.387, 1.807, 0.639], [-3.832, 4.517, 1.916], [-3.832, 0.903, 1.916], [-1.278, 4.517, 1.916], [-1.278, 0.903, 1.916], [-6.387, 4.517, 1.916], [-6.387, 0.903, 1.916], [-2.555, 0.0, 1.916], [-2.555, 3.613, 1.916], [0.0, 0.0, 1.916], [0.0, 3.613, 1.916], [-5.11, 0.0, 1.916], [-5.11, 3.613, 1.916], [-2.555, 6.323, 3.194], [-2.555, 2.71, 3.194], [0.0, 6.323, 3.194], [0.0, 2.71, 3.194], [-5.11, 6.323, 3.194], [-5.11, 2.71, 3.194], [-1.278, 1.807, 3.194], [-1.278, 5.42, 3.194], [-6.387, 1.807, 3.194], [-6.387, 5.42, 3.194], [-3.832, 1.807, 3.194], [-3.832, 5.42, 3.194], [-6.392, 4.51, 4.473], [-2.556, 3.611, 4.464], [-3.828, 0.899, 4.474], [-5.11, 3.613, 4.462], [-6.385, 0.901, 4.473], [-0.003, 3.608, 4.466], [-3.833, 4.513, 4.474], [-1.275, 0.9, 4.474], [-2.55, -0.001, 4.461], [-1.28, 4.512, 4.473], [0.004, -0.001, 4.462], [-5.107, -0.0, 4.463], [-6.384, 1.804, 5.724], [-3.833, 1.804, 5.724], [-1.28, 5.417, 5.723], [-6.391, 5.42, 5.721], [-1.276, 1.806, 5.726], [-3.834, 5.419, 5.725], [0.003, 2.702, 5.746], [-5.11, 2.705, 5.739], [-2.556, 2.704, 5.743], [-2.557, 6.318, 5.737], [-0.006, 6.317, 5.738], [-5.113, 6.317, 5.741], [-6.383, 0.873, 7.057], [-3.833, 4.489, 7.058], [-1.276, 4.486, 7.058], [-6.387, 4.489, 7.055], [-1.274, 0.873, 7.057], [-3.827, 0.871, 7.059], [-5.109, 3.61, 7.052], [-7.663, 3.609, 7.058], [0.004, -0.003, 7.051], [-5.106, -0.004, 7.055], [-2.55, -0.007, 7.054], [-2.555, 3.61, 7.056], [-6.384, 1.984, 8.073], [-3.829, 1.988, 8.069], [-1.276, 5.603, 8.067], [-3.831, 5.594, 8.081], [-1.276, 1.977, 8.081], [-6.387, 5.6, 8.07], [-2.553, 6.259, 8.298], [-5.109, 6.257, 8.296], [0.001, 6.263, 8.295], [0.002, 2.64, 8.296], [-5.106, 2.648, 8.294], [-2.552, 2.644, 8.297], [-1.604, 0.9, 11.244], [-3.541, 4.509, 11.243], [-7.351, 4.52, 11.258], [-5.463, 0.903, 11.264], [-3.528, 6.848, 12.656], [-1.613, 3.237, 12.656], [-7.368, 6.848, 12.676], [-5.447, 3.237, 12.673], [-3.526, 1.964, 14.05], [-5.442, 5.585, 14.06], [-1.622, 5.575, 14.056], [-7.368, 1.972, 14.061], [-1.613, 0.677, 16.952], [-7.361, 4.291, 16.951], [-5.445, 0.678, 16.95], [-3.529, 4.289, 16.952], [-3.529, 6.611, 18.176], [-1.612, 2.998, 18.177], [-7.361, 6.611, 18.177], [-5.446, 2.998, 18.176], [-7.36, 1.726, 19.651], [-5.444, 5.338, 19.651], [-3.528, 1.725, 19.65], [-1.612, 5.339, 19.65], [-1.61, 0.435, 20.88], [-7.359, 4.049, 20.88], [-5.443, 0.434, 20.881], [-3.526, 4.047, 20.881]]}, "structure_relaxed_in_r2scan": {"lattice_angstrom": [[0.0, 7.227, 0.0], [-7.665, 0.0, 0.0], [1.874, -0.886, 39.248]], "species": ["Te", "Te", "Te", "Te", "Pt", "Pt", "Pt", "Pt", "Te", "Te", "Te", "Te", "N", "N", "N", "N", "N", "N", "B", "B", "B", "B", "B", "B", "B", "B", "B", "B", "B", "B", "N", "N", "N", "N", "N", "N", "N", "N", "N", "N", "N", "N", "B", "B", "B", "B", "B", "B", "B", "B", "B", "N", "B", "N", "B", "N", "N", "B", "N", "N", "B", "N", "B", "B", "B", "N", "B", "B", "N", "N", "N", "N", "N", "N", "N", "N", "N", "N", "B", "B", "B", "B", "B", "B", "N", "N", "N", "N", "N", "N", "B", "B", "B", "B", "B", "B", "N", "N", "N", "N", "N", "N", "B", "B", "B", "B", "B", "B", "N", "N", "N", "N", "N", "N", "B", "B", "B", "B", "B", "B", "N", "N", "N", "N", "N", "N", "B", "B", "B", "B", "B", "B", "N", "N", "N", "N", "N", "N", "B", "B", "B", "B", "B", "B", "N", "B", "N", "B", "N", "B", "N", "N", "B", "N", "B", "B", "B", "B", "B", "B", "B", "B", "N", "N", "N", "N", "N", "N", "N", "N", "N", "N", "N", "N", "B", "B", "B", "B", "B", "B", "B", "B", "B", "B", "B", "B", "N", "N", "N", "N", "N", "N", "Te", "Te", "Te", "Te", "Pt", "Pt", "Pt", "Pt", "Te", "Te", "Te", "Te", "Te", "Te", "Te", "Te", "Pt", "Pt", "Pt", "Pt", "Pt", "Pt", "Pt", "Pt", "Te", "Te", "Te", "Te"], "cartesian_positions_angstrom": [[-5.403, 7.03, -15.474], [-7.324, 3.419, -15.474], [-1.575, 7.037, -15.465], [-3.483, 3.424, -15.466], [-5.405, 2.162, -14.096], [-7.321, 5.775, -14.092], [-3.49, 5.779, -14.079], [-1.57, 2.166, -14.076], [-5.414, 4.497, -12.708], [-7.308, 0.886, -12.706], [-1.564, 4.512, -12.693], [-3.498, 0.899, -12.696], [-5.109, 6.269, -9.562], [-7.664, 6.258, -9.563], [-5.109, 2.643, -9.564], [-2.555, 6.262, -9.561], [-2.553, 2.651, -9.561], [-7.664, 2.656, -9.562], [-1.277, 5.589, -9.367], [-6.385, 5.597, -9.361], [-6.389, 1.982, -9.361], [-3.83, 1.976, -9.367], [-3.833, 5.603, -9.354], [-1.275, 1.99, -9.353], [-5.109, 0.008, -8.35], [-7.664, 0.006, -8.352], [-7.663, 3.621, -8.35], [-2.554, 0.006, -8.351], [-5.109, 3.617, -8.354], [-2.554, 3.62, -8.35], [-1.277, 0.883, -8.326], [-1.275, 4.495, -8.323], [-3.833, 4.496, -8.327], [-6.387, 0.883, -8.325], [-6.385, 4.496, -8.326], [-3.831, 0.881, -8.325], [-2.554, 6.326, -7.015], [0.0, 2.713, -7.015], [-7.666, 6.326, -7.017], [-5.11, 6.327, -7.015], [-5.11, 2.712, -7.016], [-2.554, 2.714, -7.014], [-1.278, 5.425, -7.005], [-6.388, 1.813, -7.004], [-6.388, 5.427, -7.007], [-3.833, 5.426, -7.005], [-3.832, 1.812, -7.007], [-1.277, 1.813, -7.004], [-5.109, 3.611, -5.747], [-7.662, -0.001, -5.748], [-2.553, -0.002, -5.746], [-6.385, 0.902, -5.744], [-5.109, -0.002, -5.745], [-1.277, 4.516, -5.743], [-7.665, 3.612, -5.746], [-3.831, 0.902, -5.743], [-3.832, 4.515, -5.744], [-2.554, 3.612, -5.746], [-6.387, 4.516, -5.745], [-1.275, 0.902, -5.744], [-3.83, 1.809, -4.466], [-5.109, 2.709, -4.467], [-3.831, 5.42, -4.466], [-6.386, 1.807, -4.466], [-1.275, 5.421, -4.466], [-5.108, 6.322, -4.466], [-1.276, 1.808, -4.466], [-6.387, 5.421, -4.467], [-2.554, 6.321, -4.466], [0.001, 6.324, -4.468], [-7.663, 2.709, -4.467], [-2.553, 2.71, -4.467], [-1.278, 4.517, -3.194], [-1.278, 0.903, -3.194], [-6.387, 4.517, -3.194], [-6.387, 0.903, -3.194], [-3.832, 4.517, -3.194], [-3.832, 0.903, -3.194], [0.0, 0.0, -3.194], [0.0, 3.613, -3.194], [-5.11, 0.0, -3.194], [-5.11, 3.613, -3.194], [-2.555, 0.0, -3.194], [-2.555, 3.613, -3.194], [0.0, 6.323, -1.916], [0.0, 2.71, -1.916], [-5.11, 6.323, -1.916], [-5.11, 2.71, -1.916], [-2.555, 6.323, -1.916], [-2.555, 2.71, -1.916], [-6.387, 1.807, -1.916], [-6.387, 5.42, -1.916], [-3.832, 1.807, -1.916], [-3.832, 5.42, -1.916], [-1.278, 1.807, -1.916], [-1.278, 5.42, -1.916], [-6.387, 0.903, -0.639], [-6.387, 4.517, -0.639], [-3.832, 0.903, -0.639], [-3.832, 4.517, -0.639], [-1.278, 0.903, -0.639], [-1.278, 4.517, -0.639], [-5.11, 3.613, -0.639], [-5.11, 7.227, -0.639], [-2.555, 3.613, -0.639], [-2.555, 7.227, -0.639], [0.0, 3.613, -0.639], [0.0, 7.227, -0.639], [-5.11, 2.71, 0.639], [-5.11, 6.323, 0.639], [-2.555, 2.71, 0.639], [-2.555, 6.323, 0.639], [-7.665, 2.71, 0.639], [-7.665, 6.323, 0.639], [-3.832, 5.42, 0.639], [-3.832, 1.807, 0.639], [-1.278, 5.42, 0.639], [-1.278, 1.807, 0.639], [-6.387, 5.42, 0.639], [-6.387, 1.807, 0.639], [-3.832, 4.517, 1.916], [-3.832, 0.903, 1.916], [-1.278, 4.517, 1.916], [-1.278, 0.903, 1.916], [-6.387, 4.517, 1.916], [-6.387, 0.903, 1.916], [-2.555, 0.0, 1.916], [-2.555, 3.613, 1.916], [0.0, 0.0, 1.916], [0.0, 3.613, 1.916], [-5.11, 0.0, 1.916], [-5.11, 3.613, 1.916], [-2.555, 6.323, 3.194], [-2.555, 2.71, 3.194], [0.0, 6.323, 3.194], [0.0, 2.71, 3.194], [-5.11, 6.323, 3.194], [-5.11, 2.71, 3.194], [-1.278, 1.807, 3.194], [-1.278, 5.42, 3.194], [-6.387, 1.807, 3.194], [-6.387, 5.42, 3.194], [-3.832, 1.807, 3.194], [-3.832, 5.42, 3.194], [-6.387, 4.514, 4.472], [-2.554, 3.61, 4.472], [-3.831, 0.902, 4.472], [-5.11, 3.611, 4.472], [-6.385, 0.9, 4.472], [-0.0, 3.61, 4.474], [-3.832, 4.514, 4.471], [-1.276, 0.901, 4.471], [-2.554, -0.001, 4.472], [-1.278, 4.515, 4.472], [0.002, -0.002, 4.471], [-5.108, -0.003, 4.474], [-6.386, 1.812, 5.733], [-3.833, 1.813, 5.732], [-1.277, 5.426, 5.732], [-6.389, 5.425, 5.733], [-1.278, 1.81, 5.734], [-3.832, 5.423, 5.734], [0.001, 2.71, 5.744], [-5.11, 2.714, 5.742], [-2.555, 2.712, 5.742], [-2.556, 6.327, 5.742], [-0.0, 6.327, 5.74], [-5.111, 6.323, 5.743], [-6.386, 0.881, 7.052], [-3.833, 4.495, 7.052], [-1.278, 4.495, 7.053], [-6.392, 4.496, 7.052], [-1.279, 0.881, 7.051], [-3.834, 0.882, 7.053], [-5.112, 3.623, 7.076], [-7.667, 3.618, 7.078], [-0.001, 0.009, 7.074], [-5.11, 0.004, 7.077], [-2.557, 0.007, 7.077], [-2.556, 3.62, 7.076], [-6.386, 1.981, 8.087], [-3.835, 1.989, 8.077], [-1.278, 5.602, 8.077], [-3.832, 5.587, 8.096], [-1.279, 1.974, 8.095], [-6.39, 5.596, 8.086], [-2.556, 6.262, 8.287], [-5.11, 6.257, 8.289], [-0.002, 6.268, 8.284], [-0.0, 2.644, 8.29], [-5.111, 2.655, 8.284], [-2.556, 2.648, 8.286], [-1.606, 0.949, 11.406], [-3.538, 4.566, 11.404], [-7.35, 4.57, 11.42], [-5.46, 0.96, 11.411], [-3.538, 6.906, 12.787], [-1.614, 3.291, 12.788], [-7.361, 6.908, 12.803], [-5.441, 3.29, 12.803], [-3.524, 2.037, 14.181], [-5.446, 5.653, 14.186], [-1.62, 5.654, 14.174], [-7.364, 2.045, 14.185], [-1.614, 0.624, 17.019], [-7.364, 4.238, 17.017], [-5.446, 0.626, 17.016], [-3.529, 4.238, 17.019], [-3.531, 6.552, 18.226], [-1.614, 2.938, 18.226], [-7.361, 6.552, 18.225], [-5.446, 2.94, 18.224], [-7.362, 1.706, 19.702], [-5.446, 5.318, 19.704], [-3.531, 1.706, 19.704], [-1.614, 5.32, 19.702], [-1.613, 0.408, 20.91], [-7.364, 4.02, 20.91], [-5.447, 0.406, 20.912], [-3.528, 4.02, 20.911]]}}], "run_times": ["structure search with the learned potential PET-MAD (220 atoms): 716 s on 16 vCPUs (Intel Xeon).", "r²SCAN relaxation in our DFT code (220 atoms): 300 s on 16 vCPUs (Intel Xeon).", "r²SCAN single point in our DFT code (220 atoms): 961 s on 16 vCPUs (Intel Xeon)."]}